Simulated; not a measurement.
{"formula": "ZnS", "space_group": "P6_3mc", "property": "the gap, split-off energies, and Rashba and valley splittings of an insulator", "method": {"name": "a study of the band edges with spin–orbit coupling, starting from the crystal as relaxed in r²SCAN", "program": "dft", "settings": {"functional": "r2SCAN"}, "run_in": "r²SCAN with spin–orbit coupling", "as_run": ["The DFT code calculated the crystal again in r²SCAN with spin–orbit coupling, self-consistently and with no atom moved."], "in_general": "The DFT code finds the band edges self-consistently with spin–orbit coupling, on the ground state's structure. A Rashba or other linear coefficient is half the slope at which the spins' branches part, from where time reversal joins them. In r²SCAN, split-off energies lie typically 5% under the measurements in Carrier and Wei (arXiv:cond-mat/0403409). One giant Rashba splitting matches Sakano's photoemission (arXiv:1205.3005). The gaps are too narrow. The DFT code gives the levels and spins. Our own scripts take their differences and slopes, and take the crystal field out of a split-off energy by Hopfield's model."}, "notes": ["The DFT code calculated the crystal again in r²SCAN with spin–orbit coupling, self-consistently and with no atom moved."], "structure": {"cell": {"a": 3.806, "c": 6.245}, "sites": [["Zn", "2b", "1/3", "2/3", 0], ["S", "2b", "1/3", "2/3", 0.3743]], "relaxed_in": "r²SCAN", "starting_structure": "a measured one from the Crystallography Open Database"}, "values": {"band_gap_with_spin–orbit_coupling_in_r²SCAN_in_eV": 2.76, "split-off_energy_of_the_valence_edge_in_r²SCAN_in_eV": 0.055, "spin_splitting_at_the_valence_edge_in_r²SCAN_in_meV": 0, "linear_coefficient_of_the_valence_edge's_spin_splitting_in_r²SCAN_in_eV_Å": 0, "share_of_Rashba's_pattern_in_the_valence_edge's_spins_in_r²SCAN_in_%": 0, "share_of_the_valence_edge's_spins_on_one_axis_in_r²SCAN_in_%": null, "overall_share_of_the_valence_edge's_spins_on_one_axis_in_r²SCAN_in_%": null, "split-off_energy_of_the_conduction_edge_in_r²SCAN_in_eV": null, "spin_splitting_at_the_conduction_edge_in_r²SCAN_in_meV": 0, "linear_coefficient_of_the_conduction_edge's_spin_splitting_in_r²SCAN_in_eV_Å": 0.01, "share_of_Rashba's_pattern_in_the_conduction_edge's_spins_in_r²SCAN_in_%": 0, "share_of_the_conduction_edge's_spins_on_one_axis_in_r²SCAN_in_%": null, "overall_share_of_the_conduction_edge's_spins_on_one_axis_in_r²SCAN_in_%": null, "valley_splitting_of_the_valence_edge_in_r²SCAN_in_meV": 0}, "notes_on_the_results": {"notes": ["Band gap with the coupling: 2.76 eV, direct, at Γ, against 2.78 eV without it.", "Without the coupling, the valence edge at Γ has three levels within 84 meV. With it, the second pair of levels there lies 27 meV lower than the first, and the third 112 meV lower. That fits one threefold level which the crystal field has split, with a split-off energy of 55 meV, though the levels' orbitals weren't examined.", "Without the coupling, the conduction edge isn't a threefold level that lies clear of the other bands, so it gets no split-off energy.", "Spins at the valence edge: the band's two branches lie within 1 meV of each other. Near Γ they have no splitting that is linear in k, or one with a coefficient under 0.05 eV Å.", "Spins at the conduction edge: the band's two branches lie within 1 meV of each other. Near Γ they have no splitting that is linear in k, or one with a coefficient under 0.05 eV Å."]}, "run_times": {"this_calculation": ["r²SCAN+SOC single point with band energies (4 atoms, 144 k-points, with a search for the band edges over many further k-points): 57 s on 4 vCPUs (Intel Xeon)."]}}